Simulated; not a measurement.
{"property": "migration barrier of a dopant or an impurity", "host": "Al2O3", "host_structure": "corundum", "guest": "S", "defect": "interstitial S", "charge": -2, "unpaired_electrons": 0, "choice_of_charge": "A rough first look in r²SCAN tried the charges +2, 0 and −2. This one was taken as the lowest of those over part of the gap. It needn't be the stable one at a given Fermi level.", "definition": "The highest point of the lowest path that was found on which the guest can travel without end in at least one direction, counted from the defect's lowest form (a form is a relaxed local minimum), at a fixed charge and spin. As for diffusion in equilibrium, the path needn't pass through that form, though a guest that starts there has to get out of it first. The guest may take a host atom's site while that atom stays beside it (within 3.3 Å for the lowest form, unless the path has a lower one, and about 4.7 Å on the way, or 0.3 Å more in the larger cell). It leaves out the energy to form the defect, and any trapping at others.", "method": "Plane-wave PAW DFT in our DFT code, on the host's r²SCAN lattice, with the supercell fixed and all atoms free. Forms were relaxed from many starts and joined by climbing-image elastic bands, in r²SCAN at 420 eV, in 80 sites with one mean-value k-point. The search then went on from its low forms and hops in 270 sites with the Γ point. In all it took 113 relaxations and 83 bands in r²SCAN. r²SCAN's barrier is from single points on the deciding structures, at 520 eV with one mean-value k-point. HSE06's adds to each of those the change from r²SCAN to HSE06 in the 80-site cell, where both relaxed the forms and the bands. HSE06 had no search of its own. The barrier has no spin polarisation. Single points at 420 eV, with the searches' k-points, then tested the lowest form and the highest saddle against r²SCAN's triplet and, if that lay under 2.5 eV above, against a start with opposite spins. Warnings about magnetism can come from those. A charged cell has a uniform background, and no correction, which would nearly cancel in a barrier. There is no zero-point, thermal, spin–orbit or added dispersion term.", "known_errors": "Against measured barriers of interstitials, r²SCAN missed 13 in covalent semiconductors, mostly silicon, by 0.11 eV on average (at worst 0.75 too low); 5 of H, Li and He in TiO₂, SnO₂ and In₂O₃ by 0.42 eV on average (at worst 1.15 too low); and 10 loosely measured ones, most in nitrides, by 0.43 eV on average (at worst 1.15 too low). HSE06 did about as well. None was of a halogen or in HfO₂, ZrO₂ or Al₂O₃, and a measured barrier can include trapping or be along a harder direction. The search can miss a lower form or path. A second one, with other random starts and twice the effort, moved 3 of 97 barriers by over 0.1 eV. VASP, on the same structures, came within 0.02 eV of 18 r²SCAN barriers of closed-shell defects in hosts with a gap, on average, and 0.11 at worst.", "migration_barrier_eV": {"r2SCAN": 2.41, "HSE06": 2.34}, "r2SCAN_barrier_is_for_travel": "in all three dimensions", "directions": {"about": "These are r²SCAN's as relaxed, and those by extent count from form A. Directions and planes are in the conventional cell, and stand for their equivalents, which together may span more dimensions than one path does. All but the lowest had a lighter search, and so are upper bounds.", "r2SCAN_barriers_by_extent_of_travel_eV": {"in all three dimensions": 2.41}, "if_it_never_rests_on_a_host_site": {"r2SCAN_barrier_eV": 2.21, "from_a_form_whose_r2SCAN_energy_is_eV": 1.88, "which_is": "S between the sites, with a displaced O atom 2.3 Å from it. Nearest to the guest are 4 Al at 2.14 to 2.25 Å and 6 O at 2.32 to 2.64 Å."}}, "path": {"about": "Structures and energies here are r²SCAN's as relaxed, before the final single points, and energies count from form A. A letter stands for all of a form's copies by symmetry, and a hop may be taken either way. Up to five of the lowest forms are listed, with those on the path. Other atoms than those named may lie well off their sites.", "forms": {"A": {"r2SCAN_energy_eV": 0.0, "is": "S on a site of O, with a displaced O atom 2.8 Å from it. Nearest to the guest are 4 Al at 2.13 to 2.21 Å."}, "B": {"r2SCAN_energy_eV": 0.19, "is": "S on a site of O, with a displaced O atom 4.8 Å from it. Nearest to the guest are 4 Al at 2.12 to 2.24 Å."}, "C": {"r2SCAN_energy_eV": 0.38, "is": "S on a site of O, with a displaced O atom 3.4 Å from it. Nearest to the guest are 4 Al at 2.10 to 2.21 Å and 1 O at 2.55 Å."}, "D": {"r2SCAN_energy_eV": 0.5, "is": "S on a site of O, with a displaced O atom 3.0 Å from it. Nearest to the guest are 4 Al at 2.10 to 2.25 Å."}, "E": {"r2SCAN_energy_eV": 0.54, "is": "S on a site of O, with a displaced O atom 3.5 Å from it. Nearest to the guest are 4 Al at 2.13 to 2.21 Å and 1 O at 2.62 Å."}, "F": {"r2SCAN_energy_eV": 1.88, "is": "S between the sites, with a displaced O atom 2.3 Å from it. Nearest to the guest are 4 Al at 2.14 to 2.25 Å and 6 O at 2.32 to 2.64 Å."}, "G": {"r2SCAN_energy_eV": 7.2, "is": "S between the sites. Nearest to the guest are 1 O at 1.70 Å, 1 O at 1.96 Å and 1 Al at 2.08 Å."}}, "hops": [{"hop": 1, "between": ["A", "C"], "largest_moves": "O by 1.1 Å and O by 1.0 Å", "r2SCAN_energies_along_it_eV": [0.0, 0.28, 0.77, 0.59, 0.38]}, {"hop": 2, "between": ["C", "D"], "largest_moves": "O by 1.1 Å and O by 1.0 Å", "r2SCAN_energies_along_it_eV": [0.38, 0.89, 0.75, 0.58, 0.5]}, {"hop": 3, "between": ["F", "D"], "largest_moves": "O by 2.1 Å, S by 1.7 Å, O by 1.2 Å and O by 1.1 Å", "r2SCAN_energies_along_it_eV": [1.88, 2.17, 2.41, 1.92, 1.92, 1.71, 1.52, 1.44, 0.68, 0.5], "is_the_highest": true}, {"hop": 4, "between": ["F", "D"], "largest_moves": "O by 1.8 Å, O by 1.1 Å and S by 1.0 Å", "r2SCAN_energies_along_it_eV": [1.88, 1.92, 1.68, 1.53, 1.51, 0.71, 0.5]}, {"hop": 5, "between": ["D", "B"], "largest_moves": "O by 1.2 Å and O by 1.1 Å", "r2SCAN_energies_along_it_eV": [0.5, 0.63, 1.06, 0.79, 0.43, 0.19]}, {"hop": 6, "between": ["B", "E"], "largest_moves": "O by 1.0 Å and O by 1.0 Å", "r2SCAN_energies_along_it_eV": [0.19, 0.83, 0.73, 0.62, 0.54]}, {"hop": 7, "between": ["E", "E"], "largest_moves": "O by 2.4 Å, O by 2.0 Å, O by 1.2 Å and O by 1.1 Å", "r2SCAN_energies_along_it_eV": [0.54, 0.92, 1.47, 1.8, 2.07, 2.23, 2.31, 1.89, 1.06, 0.54]}], "a_sequence_of_hops_that_repeats": [1, 2, 3, 4, 5, 6, 7, 6, 5, 2, 1], "at_the_highest_saddle": "Nearest to the guest are 5 Al at 2.11 to 2.46 Å and 4 O at 2.32 to 2.51 Å."}, "r2SCAN_as_relaxed_by_sites_in_the_supercell_eV": {"80": 2.29, "270": 2.41, "80, for the larger cell's form and saddle": 2.29}, "structures": {"about": "The cells are the host's r²SCAN ones. The atoms are those within 4.5 Å of the guest, in Å from it, as r²SCAN relaxed them. The saddle needn't lie beside the lowest form.", "space_group": "R-3c (167)", "conventional_cell_ang": [[4.759, 0.0, 0.0], [-2.379, 4.121, 0.0], [0.0, 0.0, 12.995]], "supercell_ang": [[-7.138, -12.364, 0.0], [-7.138, 12.364, 0.0], [0.0, -8.242, -12.995]], "lowest_form": ["S 0.00 0.00 0.00", "Al -1.85 0.22 -1.04", "Al 0.88 1.70 0.95", "Al 0.65 -1.28 -1.65", "Al 0.93 -1.33 1.51", "O 2.33 -1.29 0.10", "O -0.88 -1.37 2.23", "O 1.58 0.27 2.27", "O -0.98 -0.90 -2.44", "O -0.65 1.57 2.22", "O -0.55 -2.55 -1.02", "O 1.70 0.12 -2.24", "O -0.94 1.51 -2.23", "O -2.60 -1.21 -0.05", "O -2.39 1.68 -0.04", "O -0.14 2.95 0.03", "O 2.48 1.64 0.03", "Al -1.44 -2.56 0.62", "O 0.36 -3.00 0.93", "Al 3.13 0.08 -0.80", "Al -1.58 0.13 3.00", "Al 0.74 1.53 -3.02", "Al -1.60 2.90 1.33", "Al -1.61 2.94 -1.33", "O 1.55 -2.76 -2.19", "O -3.23 0.27 2.15", "O -3.20 0.16 -2.22", "O 1.58 2.82 2.21", "Al 0.81 1.50 3.55", "O 1.50 2.99 -2.16", "Al 0.76 -3.86 -0.64", "O 1.96 -2.53 2.39", "Al -1.65 0.16 -3.69", "Al -1.49 -2.66 -2.76", "Al 3.26 -2.61 0.92", "Al -3.95 -1.25 1.32", "O -0.13 0.14 4.35", "Al -4.00 1.52 0.84", "O 0.06 0.30 -4.40", "Al 0.79 4.28 -0.84", "Al -4.04 -1.26 -1.33", "Al 3.23 0.13 3.04", "Al 3.16 2.87 -1.32"], "highest_saddle": ["S 0.00 0.00 0.00", "Al 0.78 -0.46 1.90", "Al -1.74 1.10 -0.69", "Al 0.65 -0.34 -2.15", "O -0.39 1.28 -1.89", "O -1.35 -0.83 1.76", "Al -1.70 -1.67 0.17", "O 1.85 1.18 1.00", "Al 0.71 2.36 0.11", "O -0.18 -1.96 -1.56", "O 1.54 -1.95 0.94", "O -0.99 2.34 0.87", "O 2.41 -0.48 -1.33", "O -2.46 -0.50 -1.32", "Al -1.71 0.98 2.18", "O 0.00 0.89 3.05", "Al 0.69 -3.13 -0.50", "Al 3.09 1.02 -0.43", "O -0.72 -3.14 0.83", "O -3.12 1.00 0.83", "O 2.09 2.35 -1.30", "Al 3.10 -1.74 0.02", "Al -1.68 -1.77 -2.63", "O 0.20 -1.74 3.21", "Al 0.65 2.42 -2.72", "O -0.79 -0.44 -3.58", "O 2.23 -0.34 3.09", "O -2.68 2.48 -1.35", "O 1.44 0.90 -3.52", "O -0.05 3.68 -1.32", "Al 0.76 -3.17 2.19", "O 3.85 -0.26 0.86", "Al 3.14 1.05 2.23", "O -3.43 -1.85 0.85", "O 2.37 -3.01 -1.30", "O -2.43 -3.02 -1.31", "O 1.46 -1.62 -3.53", "Al -1.63 -1.56 3.48", "O 1.43 3.89 0.87", "O -2.83 -0.18 3.22", "Al 3.07 -1.72 -2.63", "Al -4.10 -0.33 1.75", "Al -1.69 3.78 1.71"]}, "warnings_in_any_run_including_those_set_aside": {"cutoff_below_recommended": "The cutoff of 420 eV is below the recommended 500 eV.", "neb_end_point": "The last end point is at least 0.295 eV higher than another geometry on the same side of the energy maximum, so the barrier from this end point is underestimated."}, "run_times": ["a first look at one charge, with several r²SCAN relaxations side by side, in our DFT code (81 atoms): 168 s on 16 vCPUs (AMD EPYC).", "a stretch of the search, which is many r²SCAN relaxations and elastic bands, in our DFT code, 2 runs (81 to 271 atoms): 2,525 to 5,369 s each on 16 vCPUs (AMD EPYC).", "r²SCAN single point, in our DFT code, 2 runs (81 atoms): 14 to 17 s each on 16 vCPUs (AMD EPYC).", "r²SCAN single point, at the higher cutoff and on the finer mesh, in our DFT code, 4 runs (271 atoms): 36 to 50 s each on 16 vCPUs (AMD EPYC).", "relaxations in r²SCAN and then in HSE06, in our DFT code, 2 runs (81 atoms): 41 to 52 s each on 16 vCPUs (AMD EPYC).", "elastic bands in r²SCAN and then in HSE06, with their ends' relaxations, in our DFT code, 2 runs (81 atoms): 256 to 259 s each on 16 vCPUs (AMD EPYC).", "HSE06 single point, in our DFT code (81 atoms): 24 s on 16 vCPUs (AMD EPYC).", "r²SCAN single points that test a closed shell against spin-polarised states, in our DFT code, 3 runs (81 to 271 atoms): 32 to 102 s each on 16 vCPUs (AMD EPYC)."]}